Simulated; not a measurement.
{"material": "CuAu(101) on Ca-ended CaSnO₃(010) (orthorhombic perovskite structure)", "family": "metal films on oxides and halides", "design": {"metal": "CuAu(101)", "substrate": "CaSnO3(010):Ca"}, "interface": "CuAu(101) on Ca-ended CaSnO₃(010) (orthorhombic perovskite structure)", "metal_structure": "L1₀", "model": "A clean film on a clean face, at 0 K. It is strained to a common cell with at least six of its atoms to a layer, and never to a smaller one or a multiple of that, even where the two lattices match, so it usually meets the face at many different sites. The work of adhesion is the work to part them, or twice the metal's surface energy if that is less. The contact angle follows from it by the Young–Dupré equation.", "method": "r²SCAN+rVV10 with PAW at 450 eV, in the DFT code. The learned potential PET-MAD searched for the face's reconstruction and the film's placing, and DFT relaxed the lowest that it found, with the ceramic's lower half held and the film's outer layers rigid. There is no dipole correction. Each material's crystal and surface energy, and an insulator's band edges, were calculated once beforehand, and aren't among this design's timed runs.", "check_against_measurements": {"summary": "The work of adhesion was compared with published wetting, mostly read at second hand (Harding 1970, Ogino 1973, Li 1992, Gladkikh 2015, and others). Nearly all is of liquid drops, whose works were divided by 0.78, the median ratio of the liquids' measured tensions to the calculated surface energies. On 46 pairs, changes were 0.73 J/m² off, against 0.84 for predicting none, but changes of substrate alone were no better than predicting none, and Fe, Co and Ni on silica came out about 1 J/m² too low. So the least change is supported only for a change of metal. A single contact angle, fitted to all pairs, does better, at 0.60. Pairs that reacted in the laboratory were left out, though some are allowed here, such as Ti on MgO. The angle was not scored, and the height and the barrier are unchecked. Three pairs that were found later, on Y₂O₃ and BaTiO₃, were missed by 0.4 to 0.6 J/m², and leave those figures nearly as they are. Only 16 of the listed crystals were compared, so the rest are unchecked, as are films of Sb, Bi and compounds.", "properties": {"work of adhesion": {"bar": "missed, with an error in a change of 0.73 J/m² where at most 0.45 was allowed, and 73% of signs right where 80% were needed", "least_change_taken_as_resolved": "0.8 J/m²"}}, "failed": {"a work of adhesion's change between two substrates": "an error in a change of 0.68 J/m², against a bar of 0.45 and 0.60 for predicting no change"}}, "warnings": ["This face's ending names its highest atoms, or an ionic crystal's highest cation, which needn't make up its whole outer plane.", "A barrier below about 1 eV may be no barrier at all, since r²SCAN's Fermi level stops near its own conduction edge, which lies up to 0.8 eV below HSE06's.", "The film is perfectly ordered, and none of its elements is let gather at a face. Its contact angle is only formal."], "work_of_adhesion_J_per_m2": 0.93, "work_to_part_J_per_m2": 0.93, "work_to_part_before_sides_relax_J_per_m2": 1.34, "work_to_part_by_PET_MAD_J_per_m2": 0.63, "given_back_as_sides_relax_J_per_m2": {"film": 0.32, "ceramic": 0.09}, "contact_angle_degrees": 110, "metal_surface_energy_J_per_m2": 1.41, "ceramic_surface_energy_mean_of_both_faces_J_per_m2": 1.57, "first_layer_above_highest_ceramic_atom_angstrom": 2.34, "first_layer_to_nearest_ceramic_atom": {"Au–Ca": {"least_angstrom": 2.9, "mean_angstrom": 3.11, "film_atoms": 7, "film_atoms_near_the_least": 5, "near_means_within_angstrom": 0.35}, "Au–O": {"least_angstrom": 2.57, "mean_angstrom": 3.18, "film_atoms": 7, "film_atoms_near_the_least": 2, "near_means_within_angstrom": 0.35}, "Au–Sn": {"least_angstrom": 4.56, "mean_angstrom": 4.87, "film_atoms": 7, "film_atoms_near_the_least": 3, "near_means_within_angstrom": 0.35}, "Cu–Ca": {"least_angstrom": 2.95, "mean_angstrom": 3.1, "film_atoms": 7, "film_atoms_near_the_least": 6, "near_means_within_angstrom": 0.35}, "Cu–O": {"least_angstrom": 2.0, "mean_angstrom": 2.72, "film_atoms": 7, "film_atoms_near_the_least": 4, "near_means_within_angstrom": 0.35}, "Cu–Sn": {"least_angstrom": 3.83, "mean_angstrom": 4.44, "film_atoms": 7, "film_atoms_near_the_least": 4, "near_means_within_angstrom": 0.35}}, "in_the_top_angstrom_of_a_cell_of_the_bare_face": "2 O and 2 Ca", "area_angstrom2": 93.5, "film_principal_strains": [0.0274, 0.0074], "angle_as_laid_between_film_shortest_in_plane_bond_and_face_shortest_repeat_degrees": 0.0, "k_mesh": [5, 2, 1], "electron_barrier_with_HSE06_edges_eV": 0.9, "ceramic_HSE06_gap_on_its_mesh_eV": 4.28, "barrier_range_over_the_middle_atoms_eV": 0.39, "barrier_definition": "The bulk's HSE06 conduction edge, lined up on the electrostatic potential at the slab's middle atoms, less the slab's r²SCAN+rVV10 Fermi level. The range is the span of those atoms' line-ups. That span is between single sites of a thin, relaxed slab, and isn't the mean's error. In 173 test designs the innermost atoms alone moved the mean by at most about 0.25 eV.", "bulk_HSE06_and_r2SCAN_edges_seconds_on_16_CPUs": 194, "crystals": ["CaSnO₃ is indexed in Pnma, with a = 5.670 Å, b = 7.870 Å, c = 5.498 Å, as DFT relaxed it. It started from the Crystallography Open Database's entry 9015404, which PET-MAD relaxed first.", "CuAu is indexed in P4/mmm, with a = 2.845 Å, c = 3.533 Å, as DFT relaxed it. It started from the Crystallography Open Database's entry 9004223, which PET-MAD relaxed first."], "structure_relaxed_by_PET_MAD": {"cell_angstrom": [[5.498, 0.0, 0.0], [0.0, 17.011, 0.0], [0.0, 0.0, 34.345]], "elements": ["Ca", "Ca", "Ca", "Ca", "Ca", "Ca", "O", "O", "O", "O", "O", "O", "O", "O", "O", "O", "O", "O", "Sn", "Sn", "Sn", "Sn", "Sn", "Sn", "O", "O", "O", "O", "O", "O", "Ca", "Ca", "Ca", "Ca", "Ca", "Ca", "O", "O", "O", "O", "O", "O", "O", "O", "O", "O", "O", "O", "Sn", "Sn", "Sn", "Sn", "Sn", "Sn", "O", "O", "O", "O", "O", "O", "Ca", "Ca", "Ca", "Ca", "Ca", "Ca", "O", "O", "O", "O", "O", "O", "O", "O", "O", "O", "O", "O", "Sn", "Sn", "Sn", "Sn", "Sn", "Sn", "O", "O", "O", "O", "O", "O", "Ca", "Ca", "Ca", "Ca", "Ca", "Ca", "O", "O", "O", "O", "O", "O", "O", "O", "O", "O", "O", "O", "Sn", "Sn", "Sn", "Sn", "Sn", "Sn", "O", "O", "O", "O", "O", "O", "Cu", "Cu", "Cu", "Cu", "Cu", "Cu", "Cu", "Au", "Au", "Au", "Au", "Au", "Au", "Au", "Cu", "Cu", "Cu", "Cu", "Cu", "Cu", "Cu", "Au", "Au", "Au", "Au", "Au", "Au", "Au", "Cu", "Cu", "Cu", "Cu", "Cu", "Cu", "Cu", "Au", "Au", "Au", "Au", "Au", "Au", "Au", "Cu", "Cu", "Cu", "Cu", "Cu", "Cu", "Cu", "Au", "Au", "Au", "Au", "Au", "Au", "Au"], "positions_angstrom": [[2.813, 16.659, 19.624], [2.842, 5.471, 19.552], [2.724, 10.901, 19.493], [5.41, 13.764, 19.565], [5.491, 2.644, 19.534], [5.439, 8.163, 19.544], [3.201, 14.29, 19.794], [3.307, 3.217, 19.806], [3.238, 8.646, 19.633], [4.931, 11.426, 19.765], [4.99, 0.363, 19.823], [5.051, 5.917, 19.656], [1.598, 12.473, 18.21], [1.717, 1.158, 18.246], [1.708, 6.783, 18.064], [1.069, 15.332, 18.286], [1.12, 3.994, 18.125], [1.056, 9.616, 18.127], [2.699, 14.154, 17.78], [2.773, 2.86, 17.78], [2.743, 8.482, 17.671], [0.029, 17.039, 17.822], [0.03, 5.682, 17.69], [-0.032, 11.299, 17.738], [3.805, 15.908, 17.473], [3.84, 4.557, 17.31], [3.758, 10.252, 17.294], [4.415, 13.064, 17.4], [4.474, 1.755, 17.393], [4.456, 7.403, 17.255], [2.794, 11.642, 15.694], [2.827, 0.293, 15.79], [2.827, 5.959, 15.719], [5.403, 14.475, 15.767], [5.452, 3.129, 15.737], [5.433, 8.806, 15.684], [2.18, 13.979, 15.799], [2.218, 2.594, 15.79], [2.178, 8.288, 15.718], [0.548, 16.791, 15.826], [0.576, 5.436, 15.727], [0.539, 11.142, 15.763], [4.393, 13.026, 14.239], [4.415, 1.673, 14.238], [4.407, 7.348, 14.193], [3.848, 15.85, 14.266], [3.841, 4.509, 14.208], [3.834, 10.19, 14.201], [-0.0, -0.006, 13.795], [-0.001, 5.654, 13.759], [-0.012, 11.338, 13.77], [2.749, 14.178, 13.782], [2.757, 2.818, 13.784], [2.751, 8.491, 13.752], [1.07, 15.296, 13.393], [1.08, 3.94, 13.374], [1.075, 9.637, 13.37], [1.672, 12.468, 13.39], [1.683, 1.103, 13.395], [1.666, 6.793, 13.35], [2.671, 16.704, 11.799], [2.671, 5.364, 11.799], [2.671, 11.034, 11.799], [0.078, 13.869, 11.799], [0.078, 2.528, 11.799], [0.078, 8.199, 11.799], [3.321, 14.394, 11.799], [3.321, 3.053, 11.799], [3.321, 8.724, 11.799], [4.925, 11.559, 11.799], [4.925, 0.218, 11.799], [4.925, 5.888, 11.799], [1.653, 12.484, 10.271], [1.653, 1.143, 10.271], [1.653, 6.813, 10.271], [1.094, 15.319, 10.271], [1.094, 3.978, 10.271], [1.094, 9.648, 10.271], [2.748, 14.166, 9.84], [2.748, 2.826, 9.84], [2.748, 8.496, 9.84], [5.497, 17.002, 9.84], [5.497, 5.661, 9.84], [5.497, 11.331, 9.84], [3.848, 15.848, 9.361], [3.848, 4.507, 9.361], [3.848, 10.178, 9.361], [4.397, 13.013, 9.36], [4.397, 1.672, 9.36], [4.397, 7.342, 9.36], [2.863, 11.629, 7.794], [2.863, 0.289, 7.794], [2.863, 5.959, 7.794], [5.381, 14.465, 7.794], [5.381, 3.124, 7.794], [5.381, 8.794, 7.794], [2.163, 13.961, 7.878], [2.163, 2.62, 7.878], [2.163, 8.29, 7.878], [0.584, 16.796, 7.878], [0.584, 5.455, 7.878], [0.584, 11.125, 7.878], [4.324, 12.947, 6.255], [4.324, 1.606, 6.255], [4.324, 7.276, 6.255], [3.92, 15.782, 6.255], [3.92, 4.441, 6.255], [3.92, 10.112, 6.255], [0.097, 0.029, 5.933], [0.097, 5.699, 5.933], [0.097, 11.37, 5.933], [2.649, 14.205, 5.933], [2.649, 2.864, 5.933], [2.649, 8.534, 5.933], [1.015, 15.284, 5.5], [1.015, 3.944, 5.5], [1.015, 9.614, 5.5], [1.73, 12.449, 5.5], [1.73, 1.109, 5.5], [1.73, 6.779, 5.5], [5.26, 0.722, 21.781], [6.726, 15.661, 22.304], [9.023, 3.399, 21.807], [6.278, 8.533, 22.379], [7.643, 6.144, 22.386], [4.919, 10.796, 21.679], [8.134, 13.555, 21.523], [6.384, 3.554, 22.314], [7.855, 1.057, 22.325], [4.908, 5.984, 22.168], [7.454, 11.009, 22.345], [8.92, 8.505, 22.141], [5.651, 13.26, 22.46], [3.96, 15.603, 22.444], [7.117, 2.305, 24.517], [8.668, 16.916, 24.524], [5.498, 4.74, 24.452], [7.902, 9.521, 24.444], [9.402, 7.137, 24.35], [6.419, 11.983, 24.559], [4.856, 14.489, 24.581], [4.358, 2.297, 24.157], [5.869, 16.939, 24.399], [8.294, 4.64, 24.367], [5.084, 9.648, 24.345], [6.612, 7.118, 24.519], [9.154, 12.051, 24.297], [7.564, 14.392, 24.417], [4.735, 0.808, 26.629], [6.306, 15.389, 26.629], [8.662, 3.238, 26.629], [5.52, 8.098, 26.629], [7.091, 5.668, 26.629], [9.447, 10.529, 26.629], [7.876, 12.959, 26.629], [5.913, 3.238, 26.629], [7.484, 0.808, 26.629], [4.342, 5.668, 26.629], [6.698, 10.529, 26.629], [8.269, 8.098, 26.629], [5.128, 12.959, 26.629], [9.054, 15.389, 26.629], [6.28, 1.764, 28.845], [7.851, 16.345, 28.845], [4.709, 4.194, 28.845], [7.065, 9.055, 28.845], [8.636, 6.624, 28.845], [5.494, 11.485, 28.845], [9.421, 13.915, 28.845], [9.029, 1.764, 28.845], [5.102, 16.345, 28.845], [7.458, 4.194, 28.845], [4.316, 9.055, 28.845], [5.887, 6.624, 28.845], [8.243, 11.485, 28.845], [6.672, 13.915, 28.845]]}, "structure_relaxed_by_DFT": {"cell_angstrom": [[5.498, 0.0, 0.0], [0.0, 17.011, 0.0], [0.0, 0.0, 34.345]], "elements": ["Ca", "Ca", "Ca", "Ca", "Ca", "Ca", "O", "O", "O", "O", "O", "O", "O", "O", "O", "O", "O", "O", "Sn", "Sn", "Sn", "Sn", "Sn", "Sn", "O", "O", "O", "O", "O", "O", "Ca", "Ca", "Ca", "Ca", "Ca", "Ca", "O", "O", "O", "O", "O", "O", "O", "O", "O", "O", "O", "O", "Sn", "Sn", "Sn", "Sn", "Sn", "Sn", "O", "O", "O", "O", "O", "O", "Ca", "Ca", "Ca", "Ca", "Ca", "Ca", "O", "O", "O", "O", "O", "O", "O", "O", "O", "O", "O", "O", "Sn", "Sn", "Sn", "Sn", "Sn", "Sn", "O", "O", "O", "O", "O", "O", "Ca", "Ca", "Ca", "Ca", "Ca", "Ca", "O", "O", "O", "O", "O", "O", "O", "O", "O", "O", "O", "O", "Sn", "Sn", "Sn", "Sn", "Sn", "Sn", "O", "O", "O", "O", "O", "O", "Cu", "Cu", "Cu", "Cu", "Cu", "Cu", "Cu", "Au", "Au", "Au", "Au", "Au", "Au", "Au", "Cu", "Cu", "Cu", "Cu", "Cu", "Cu", "Cu", "Au", "Au", "Au", "Au", "Au", "Au", "Au", "Cu", "Cu", "Cu", "Cu", "Cu", "Cu", "Cu", "Au", "Au", "Au", "Au", "Au", "Au", "Au", "Cu", "Cu", "Cu", "Cu", "Cu", "Cu", "Cu", "Au", "Au", "Au", "Au", "Au", "Au", "Au"], "positions_angstrom": [[2.828, 16.654, 19.606], [2.849, 5.495, 19.521], [2.716, 10.89, 19.482], [5.42, 13.751, 19.554], [5.5, 2.661, 19.517], [5.447, 8.163, 19.52], [3.209, 14.28, 19.757], [3.326, 3.248, 19.748], [3.257, 8.646, 19.574], [4.91, 11.429, 19.713], [4.988, 0.389, 19.777], [5.047, 5.932, 19.594], [1.601, 12.465, 18.176], [1.737, 1.151, 18.211], [1.718, 6.778, 18.012], [1.069, 15.328, 18.256], [1.114, 3.985, 18.076], [1.053, 9.61, 18.088], [2.705, 14.152, 17.768], [2.785, 2.868, 17.763], [2.75, 8.485, 17.637], [0.034, 17.047, 17.809], [0.032, 5.685, 17.654], [-0.039, 11.297, 17.719], [3.819, 15.9, 17.436], [3.855, 4.547, 17.244], [3.77, 10.24, 17.23], [4.408, 13.056, 17.348], [4.471, 1.746, 17.341], [4.447, 7.389, 17.185], [2.798, 11.66, 15.69], [2.838, 0.309, 15.797], [2.834, 5.971, 15.705], [5.4, 14.493, 15.771], [5.454, 3.138, 15.731], [5.427, 8.823, 15.672], [2.175, 13.987, 15.782], [2.216, 2.595, 15.767], [2.165, 8.289, 15.69], [0.558, 16.796, 15.806], [0.59, 5.433, 15.696], [0.548, 11.145, 15.741], [4.401, 13.044, 14.219], [4.423, 1.688, 14.214], [4.417, 7.366, 14.163], [3.844, 15.867, 14.249], [3.834, 4.526, 14.179], [3.826, 10.209, 14.176], [0.005, 0.002, 13.794], [0.003, 5.661, 13.752], [-0.009, 11.349, 13.767], [2.747, 14.19, 13.783], [2.756, 2.825, 13.782], [2.749, 8.501, 13.746], [1.077, 15.31, 13.369], [1.085, 3.952, 13.348], [1.078, 9.652, 13.344], [1.669, 12.484, 13.369], [1.677, 1.118, 13.368], [1.663, 6.806, 13.323], [2.671, 16.704, 11.799], [2.671, 5.364, 11.799], [2.671, 11.034, 11.799], [0.078, 13.869, 11.799], [0.078, 2.528, 11.799], [0.078, 8.199, 11.799], [3.321, 14.394, 11.799], [3.321, 3.053, 11.799], [3.321, 8.724, 11.799], [4.925, 11.559, 11.799], [4.925, 0.218, 11.799], [4.925, 5.888, 11.799], [1.653, 12.484, 10.271], [1.653, 1.143, 10.271], [1.653, 6.813, 10.271], [1.094, 15.319, 10.271], [1.094, 3.978, 10.271], [1.094, 9.648, 10.271], [2.748, 14.166, 9.84], [2.748, 2.826, 9.84], [2.748, 8.496, 9.84], [5.497, 17.002, 9.84], [5.497, 5.661, 9.84], [5.497, 11.331, 9.84], [3.848, 15.848, 9.361], [3.848, 4.507, 9.361], [3.848, 10.178, 9.361], [4.397, 13.013, 9.36], [4.397, 1.672, 9.36], [4.397, 7.342, 9.36], [2.863, 11.629, 7.794], [2.863, 0.289, 7.794], [2.863, 5.959, 7.794], [5.381, 14.465, 7.794], [5.381, 3.124, 7.794], [5.381, 8.794, 7.794], [2.163, 13.961, 7.878], [2.163, 2.62, 7.878], [2.163, 8.29, 7.878], [0.584, 16.796, 7.878], [0.584, 5.455, 7.878], [0.584, 11.125, 7.878], [4.324, 12.947, 6.255], [4.324, 1.606, 6.255], [4.324, 7.276, 6.255], [3.92, 15.782, 6.255], [3.92, 4.441, 6.255], [3.92, 10.112, 6.255], [0.097, 0.029, 5.933], [0.097, 5.699, 5.933], [0.097, 11.37, 5.933], [2.649, 14.205, 5.933], [2.649, 2.864, 5.933], [2.649, 8.534, 5.933], [1.015, 15.284, 5.5], [1.015, 3.944, 5.5], [1.015, 9.614, 5.5], [1.73, 12.449, 5.5], [1.73, 1.109, 5.5], [1.73, 6.779, 5.5], [5.327, 0.749, 21.752], [6.79, 15.686, 22.238], [9.0, 3.482, 21.798], [6.359, 8.579, 22.325], [7.695, 6.179, 22.337], [4.919, 10.829, 21.684], [8.2, 13.579, 21.559], [6.359, 3.527, 22.273], [7.912, 1.081, 22.276], [4.939, 5.995, 22.162], [7.476, 11.017, 22.287], [8.995, 8.527, 22.132], [5.708, 13.284, 22.405], [4.029, 15.635, 22.402], [7.174, 2.319, 24.464], [8.709, 16.938, 24.469], [5.558, 4.746, 24.417], [7.932, 9.557, 24.397], [9.415, 7.148, 24.326], [6.485, 12.003, 24.505], [4.915, 14.506, 24.525], [4.387, 2.306, 24.112], [5.905, 16.954, 24.32], [8.321, 4.65, 24.284], [5.113, 9.654, 24.284], [6.618, 7.134, 24.431], [9.221, 12.07, 24.194], [7.62, 14.397, 24.323], [4.694, 0.775, 26.531], [6.264, 15.356, 26.531], [8.62, 3.205, 26.531], [5.479, 8.065, 26.531], [7.05, 5.635, 26.531], [9.406, 10.495, 26.531], [7.835, 12.925, 26.531], [5.872, 3.205, 26.531], [7.442, 0.775, 26.531], [4.301, 5.635, 26.531], [6.657, 10.495, 26.531], [8.228, 8.065, 26.531], [5.086, 12.926, 26.531], [9.013, 15.356, 26.531], [6.238, 1.731, 28.747], [7.809, 16.312, 28.747], [4.668, 4.161, 28.747], [7.024, 9.021, 28.747], [8.594, 6.591, 28.747], [5.453, 11.451, 28.747], [9.38, 13.882, 28.747], [8.987, 1.731, 28.747], [5.06, 16.312, 28.747], [7.416, 4.161, 28.747], [4.275, 9.021, 28.747], [5.846, 6.591, 28.747], [8.202, 11.452, 28.747], [6.631, 13.882, 28.747]]}, "run_times": ["search of a film's placings with PET-MAD (176 atoms): 162 s on 16 vCPUs (AMD EPYC).", "r²SCAN+rVV10 relaxation of a slab, 5 runs (56 to 176 atoms): 154 to 963 s each on 16 vCPUs (AMD EPYC, Intel Xeon).", "r²SCAN+rVV10 levels of a slab (176 atoms): 276 s on 16 vCPUs (Intel Xeon)."]}